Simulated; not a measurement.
{"formula": "EuIrSiN", "space_group": "P4/nmm", "property": "relaxed structure and formation energy", "method": {"name": "r²SCAN", "program": "dft", "known_error": "On compounds other than oxides and halides in our tests, it missed measured formation enthalpies by 0.06 eV per atom and volumes by 1.6% on average. Its competing phases and elements may have used any of our builds. Put on one zero, their energies agreed within 0.13 meV per atom in nine of ten, but about one magnetic run in fifty ended in another state."}, "notes": ["A learned potential took the relaxation's first steps, and DFT finished it. No distortion of lower symmetry was looked for, except any that an order of spins or orbitals brings, so the crystal may be unstable against one.", "The values with spin–orbit coupling rest on a further run, with no atom moved and the spins started along c. All the others leave it out.", "The hull is built from a list of measured and predicted phases of these elements, in the same method. Most of those were relaxed by a learned potential and then loosely by DFT, which in a few left the potential's cell as it was.", "In our tests the cohesive energies of 22 transition metals missed by 0.4 eV per atom on average, and a compound carries its elements' errors in proportion.", "The states at the Fermi level are averaged over about 0.1 eV.", "Our list of phases has no other structure of this formula, so none was compared.", "r²SCAN can make the volume of a compound of divalent Eu 5% too small. It also binds trivalent Eu too weakly, by about 0.6 eV for each Eu atom beyond its usual error, in our test against measurement.", "r²SCAN can choose the wrong magnetic order in a metal."], "caution": "Some of these results are doubtful; see the notes after them.", "structure": {"origin_choice": 2, "cell": {"a": 3.962, "c": 8.247}, "sites": [["Eu", "2c", 0.25, 0.25, 0.3477], ["Ir", "2a", 0.75, 0.25, 0], ["Si", "2c", 0.25, 0.25, 0.844], ["N", "2c", 0.25, 0.25, 0.637]], "relaxed_in": "r²SCAN", "before_relaxation": {"source": "a guess, made by putting other elements into another crystal's structure, and relaxing or resizing it with learned potentials", "space_group": "P4/nmm", "origin_choice": 2, "cell": {"a": 3.978, "c": 8.212}, "sites": [["Eu", "2c", 0.25, 0.25, 0.3476], ["Ir", "2a", 0.75, 0.25, 0], ["Si", "2c", 0.25, 0.25, 0.8442], ["N", "2c", 0.25, 0.25, 0.6365]]}}, "values": {"formation_energy_eV_per_atom": -1.25, "energy_above_hull_meV_per_atom": 0, "cohesive_energy_eV_per_atom": 5.94, "band_gap_eV": 0.0, "states_at_fermi_level_per_eV_per_atom": 0.64, "unenhanced_sommerfeld_coefficient_mJ_per_K2_per_mol_of_atoms": 1.51, "density_g_per_cm3": 9.91, "volume_Å3_per_atom": 16.18, "magnetic_order": "antiferromagnetic", "kind_of_order_is_decided_in_this_method": true, "net_moment_μB_per_formula_unit": 0.0, "formation_energy_with_spin_orbit_eV_per_atom": -1.248, "band_gap_with_spin_orbit_eV": 0.0, "states_at_fermi_level_with_spin_orbit_per_eV_per_atom": 0.86, "dimensions_of_bonding": 3, "is_polar": false, "nearest_neighbours_Å": {"Si–N": 1.71, "Ir–Si": 2.36, "Eu–N": 2.39}, "neighbours": {"Eu": "5 N (1 at 2.39 and 4 at 2.80 Å), 4 Si at 3.22 Å, 4 Ir at 3.49 Å and 4 Eu at 3.76 Å", "Ir": "4 Si at 2.36 Å, 4 Ir at 2.80 Å and 4 Eu at 3.49 Å", "Si": "1 N at 1.71 Å and 4 Ir at 2.36 Å", "N": "1 Si at 1.71 Å and 5 Eu (1 at 2.39 and 4 at 2.80 Å) [NSiEu₅ octahedron, uneven bonds]"}, "shortest_distances_of_other_pairs_Å": {"Si–Si": 3.8}, "lowest_mixture_of_other_formulas": [{"formula": "EuIr3Si2", "space_group": "Imma", "share_of_atoms": 0.5, "formation_energy_eV_per_atom": -0.919, "structure_is_by_analogy": true}, {"formula": "Eu2SiN3", "space_group": "Cmce", "share_of_atoms": 0.5, "formation_energy_eV_per_atom": -1.427, "structure_is_from": "the Materials Project"}], "energy_above_that_mixture_meV_per_atom": -76}, "notes_on_the_results": {"notes": ["Through its 5 N, Eu shares edges with 8 Eu, and corners with 4 Eu (Eu–N–Eu 175°). That count leaves out Ir and Si.", "The formation energy is relative to distorted bcc Eu (antiferromagnetic in r²SCAN), fcc Ir, diamond Si and N₂ molecules.", "The relaxed crystal is itself among the listed phases, one built by analogy with a form of CeIrSiN.", "It has no gap, as the valence and conduction bands overlap, by at least 0.58 eV. r²SCAN puts europium's filled 4f states too high, which often closes a gap. In that functional the crystal's electrons nearly fill whole bands, so the real one may well be a semiconductor.", "Spin–orbit coupling's change in the states at the Fermi level is so large that it may come from a sharp peak in the density of states, and is then unreliable."]}, "run_times": {"relaxation_and_ground_state": ["The learned potential PET-OMat, first guess at the structure, which DFT may not use (8 atoms): 15 s on 4 vCPUs (AMD EPYC).", "r²SCAN single point, 6 runs (8 atoms, spin-polarised): from 17 s to 40 s (both of those: 384 k-points, light settings) on 4 vCPUs (Intel Xeon), summing to 2.6 min.", "r²SCAN single point, 6 runs (spin-polarised): from 13 s (16 atoms, 192 k-points, light settings) to 2.1 min (32 atoms, 108 k-points, light settings) on 16 vCPUs, summing to 3.7 min.", "r²SCAN relaxation, 3 runs (spin-polarised): from 12 s (8 atoms, 648 k-points, 4 steps) to 42 s (16 atoms, 324 k-points, 5 steps) on 16 vCPUs (Intel Xeon), summing to 67 s.", "r²SCAN single point with band energies (16 atoms, 324 k-points, bands at 111 k-points, spin-polarised): 39 s on 16 vCPUs (Intel Xeon).", "r²SCAN single point with density of states (16 atoms, 98 k-points, 784-point k-mesh for the density of states, spin-polarised): 29 s on 16 vCPUs (Intel Xeon).", "r²SCAN+SOC single point with density of states (16 atoms, 98 k-points, 784-point k-mesh for the density of states): 91 s on 16 vCPUs (Intel Xeon).", "Together these used 2.2 vCPU-hours."]}}